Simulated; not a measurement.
{"formula": "SrSn2Se4", "space_group": "Pnma", "property": "relaxed structure and formation energy", "method": {"name": "r²SCAN+rVV10", "program": "dft"}, "notes": ["A learned potential took the relaxation's first steps, and DFT finished it. No distortion of lower symmetry was looked for, except any that an order of spins or orbitals brings, so the crystal may be unstable against one.", "The values with spin–orbit coupling rest on a further run, with no atom moved. All the others leave it out.", "The hull is built from a list of measured and predicted phases of these elements, in the same method. Most of those were relaxed by a learned potential and then loosely by DFT, which in a few left the potential's cell as it was.", "A label such as Sn1 counts that element's sites, in the structure's order.", "The formation energy is relative to fcc Sr (ferromagnetic in r²SCAN+rVV10, unlike the real metal; the moments lower that metal by about 8 meV per Sr atom), grey Sn and trigonal Se."], "caution": "Some of these results are doubtful; see the notes after them.", "structure": {"cell": {"a": 14.968, "b": 8.788, "c": 6.957}, "sites": [["Sr", "4c", 0.229, 0.25, 0.4789], ["Sn", "4a", 0, 0, 0], ["Sn", "4c", 0.4119, 0.25, 0.9038], ["Se", "4c", 0.0673, 0.25, 0.7459], ["Se", "4c", 0.4131, 0.25, 0.265], ["Se", "8d", 0.1662, 0.5261, 0.2429]], "relaxed_in": "r²SCAN+rVV10", "before_relaxation": {"source": "a calculated one from the Alexandria database", "space_group": "Pnma", "cell": {"a": 15.267, "b": 8.926, "c": 7.019}, "sites": [["Sr", "4c", 0.2286, 0.25, 0.4824], ["Sn", "4a", 0, 0, 0], ["Sn", "4c", 0.4114, 0.25, 0.9059], ["Se", "4c", 0.0654, 0.25, 0.7444], ["Se", "4c", 0.4112, 0.25, 0.2691], ["Se", "8d", 0.1656, 0.5269, 0.2433]]}}, "values": {"formation_energy_eV_per_atom": -0.943, "energy_above_hull_meV_per_atom": 66, "cohesive_energy_eV_per_atom": 3.75, "band_gap_eV": 0.99, "gap_is_direct": false, "least_direct_gap_eV": 1.19, "density_g_per_cm3": 4.65, "volume_Å3_per_atom": 32.68, "magnetic_order": "none", "formation_energy_with_spin_orbit_eV_per_atom": -0.938, "band_gap_with_spin_orbit_eV": 0.98, "least_direct_gap_with_spin_orbit_eV": 1.18, "dimensions_of_bonding": 3, "is_polar": false, "nearest_neighbours_Å": {"Sn–Se": 2.51, "Sr–Se": 3.05}, "neighbours": {"Sr": "6 Se at 3.05 to 3.13 Å [SrSe₆ octahedron, angles 78 to 104°]", "Sn1": "6 Se (2 at 2.99, 2 at 3.02 and 2 at 3.03 Å) [SnSe₆ octahedron, angles 84 to 96°]", "Sn2": "4 Se (1 at 2.51 and 3 at 2.55 Å) [SnSe₄ tetrahedron, angles 101 to 116°]", "Se1": "3 Sn (1 at 2.55 and 2 at 2.99 Å) and 1 Sr at 3.05 Å", "Se2": "3 Sn (1 at 2.51 and 2 at 3.03 Å) and 1 Sr at 3.13 Å", "Se3": "2 Sn at 2.55 and 3.02 Å and 2 Sr at 3.08 and 3.11 Å"}, "shortest_distances_of_other_pairs_Å": {"Sn–Sn": 3.8}, "lowest_mixture_of_other_formulas": [{"formula": "SnSe2", "space_group": "P-3m1", "share_of_atoms": 0.429, "formation_energy_eV_per_atom": -0.443, "structure_is_from": "the Materials Project"}, {"formula": "SnSe", "space_group": "Pnma", "share_of_atoms": 0.286, "formation_energy_eV_per_atom": -0.478, "structure_is_from": "the Materials Project"}, {"formula": "SrSe", "space_group": "Fm-3m", "share_of_atoms": 0.286, "formation_energy_eV_per_atom": -2.388, "structure_is_from": "the Materials Project"}], "energy_above_that_mixture_meV_per_atom": 66}, "measured": ["Measured on SrSn2Se4 (orthorhombic): density 5.245 g/cm³ (calculated from X-ray cell).", "Measured on SrSn2Se4 (Fdd2): volume 28.99 Å³/atom (293 K, diffraction)."], "notes_on_the_results": {"notes": ["Through its 6 Se, Sr shares edges with 3 Sn, and corners with 4 Sr (Sr–Se–Sr 131°) and 8 Sn. Through its 6 Se, Sn1 shares edges with 2 Sr and 4 Sn, and corners with 4 Sr and 2 Sn (Sn–Se–Sn 123°). Through its 4 Se, Sn2 shares edges with 1 Sr and 2 Sn, and corners with 4 Sr and 2 Sn (Sn–Se–Sn 123°).", "Another structure of this formula, in space group Fdd2, lies 19 meV per atom below the crystal. That structure has a formation energy of −0.962 eV per atom and 29.9 Å³ per atom, and is listed with 56 atoms in its primitive cell. On its own mesh of k-points, that structure's gap is 1.6 eV in r²SCAN+rVV10. The Materials Project or the COD lists a sample in that space group.", "No moments survive from a start with parallel spins.", "The band gap is indirect, from Γ to a point near k = (0, 0, 0.28). At their nearest, the two edges' k-points lie 0.26 Å⁻¹ apart. The least direct gap lies at a point near k = (0.18, 0, 0.23). Here k is in the reciprocal axes of the conventional cell.", "At its size, the gap in r²SCAN+rVV10 is typically 20 to 40% too narrow, by our tests, and can be under half the real one."], "on_the_method": {"known_error": "On compounds with a large volume per atom in our tests, it missed measured formation enthalpies by 0.06 eV per atom and volumes by 1.7% on average. Its competing phases and elements may have used any of our builds. Put on one zero, their energies agreed within 0.13 meV per atom in nine of ten, but about one magnetic run in fifty ended in another state."}}, "run_times": {"relaxation_and_ground_state": ["The learned potential PET-MAD, first guess at the structure, which DFT may not use (28 atoms): 13 s on 4 vCPUs (Intel Xeon).", "r²SCAN+rVV10 single point, 2 runs (28 atoms): 18 s (48 k-points) and 19 s (12 k-points, spin-polarised) on 16 vCPUs (AMD EPYC).", "r²SCAN+rVV10 single point (28 atoms, 8 k-points): 63 s on 4 vCPUs (Intel Xeon).", "r²SCAN+rVV10 relaxation (28 atoms, 12 k-points, 6 steps): 26 s on 16 vCPUs (AMD EPYC).", "r²SCAN+rVV10 single point with band energies, 3 runs (28 atoms, 12 k-points): from 24 s (bands at 26 k-points) to 37 s (bands at 51 k-points) on 16 vCPUs (AMD EPYC), summing to 92 s.", "r²SCAN+rVV10+SOC single point with band energies (28 atoms, 8 k-points, bands at 16 k-points): 75 s on 16 vCPUs (AMD EPYC).", "Together these used 66 vCPU-minutes."]}}